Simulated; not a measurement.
{"material": "YIrSn", "space_group": "Pnma (62)", "method": "Plane-wave PAW DFT in our DFT code, on a perfect, fully ordered crystal, which may really be disordered, or stable only at another pressure or temperature. The main method, r²SCAN, relaxed it at 0 K within its space group, and searched its primitive cell for a lower electronic or magnetic state. Its Fermi surface is in r²SCAN, PBEsol, LAK (the meta-GGA of Lebeda, Aschebrock and Kümmel), HSE06 and r²SCAN with spin–orbit coupling, all from that structure and any moments, with no further search. Spin–orbit coupling is left out unless it's named. The interpolated bands were cut into sheets at a row of energies, for a thermal mean at 295 K, and Chambers's formula was summed over the electrons' semiclassical orbits on them, without magnetic breakdown. Except in any section on phonons, the scattering isn't calculated. Every state is assumed to have either the same mean free path λ or the same relaxation time, whose size then cancels from the weak-field Hall coefficient. In r²SCAN, PBEsol, LAK, HSE06 and r²SCAN with spin–orbit coupling the sheets are the program's coarser ones, since the run with the usual ones failed. The Hall tensors for assumed scattering in r²SCAN, PBEsol, LAK, HSE06 and r²SCAN with spin–orbit coupling, at 295 K, and any bands' parts of them, come instead from further runs, in which our own code summed the weak-field limit of Chambers's formula over the sheets' triangles, with no orbits. Those sheets were cut at the usual accuracy, though in PBEsol, LAK, HSE06 and r²SCAN with spin–orbit coupling without the program's optional refinement.", "definitions": "The Hall tensor R is that of E = (R B) × J, and is negative for electrons. Its mean is a third of its trace. The Hall density is 1/|eR|, from that mean, and counts the carriers only for a single round pocket. ρλ is the resistivity times an equal path, and its mean is that of the mean conductivity. The Hall mobility is the size of the mean R over the mean resistivity, so in an anisotropic metal it mixes directions. It's left out where the anisotropy is extreme, or puts it above the mobility for every choice of axes. The ballistic conductance is per area of the named plane. x lies along a, y in the plane of a and b, and z at right angles to both.", "tests": "Our tests, as shares of a Hall tensor's largest component (or of 0.5e-10 m³/C, if that is more), for assumed scattering: in the main method, finer meshes and sheets moved about 4,000 metals' tensors at 0 K by a median 0.3%, about one in 100 by over 10%, and the worst by 56%. Our own sum over the triangles stands in for the orbits where the usual sheets failed, where ρλ differs over tenfold between directions, or where the tensors at 0 and 295 K lie very far apart. In PBEsol, VASP with BoltzTraP2 repeated 131 cells of up to 8 atoms within a median 2.5% for equal paths and 5% for equal times, though a tenth were over about 20% off, and the worst 73%. The finer settings moved the mean transverse magnetoresistance at 100 T nm by a median 0.3% of itself and up to 20%, where it's over 0.001%. HSE06's k-mesh is twice as coarse as the others', and neither it nor the phonons' meshes were tested.", "lab_check": "Our Hall coefficients missed their lab check, which was fixed beforehand for equal paths. In 15 nonmagnetic compounds at room temperature, two of them silicides and none an aluminide, the main method's differed from the measured ones by a median 59%, with one sign wrong, and 5 of 14 elements' signs were wrong too. For equal times the compounds' differed by 57%, with no sign wrong. With the phonons' own scattering they differed by 39%, with no sign wrong, in the 14 that gave a value. Most of the measurements are of films or were read off figures, and three doubtful ones were left out. Other studies of three of our worst misses, which we looked for only afterwards, differ from those used by up to tenfold and lie nearer to ours, so these figures may overstate our errors up to twofold.", "series": ["Crystals in Pnma with 4 Sn, 4 Y and 4 X in the primitive cell: Hall coefficients", "Crystals in Pnma with 4 Ir, 4 Y and 4 X in the primitive cell: Hall coefficients"], "doubts": ["Some of these results are doubtful; see the notes after them."], "with_the_phonons'_scattering": "Its phonons weren't calculated, so its stability is unchecked too.", "Hall_coefficient_at_295_K_for_assumed_scattering_1e-10_m3_C": {"r²SCAN": {"equal_mean_free_paths": {"field along a": 3.0, "field along b": -0.888, "field along c": 0.395, "mean": 0.837}, "equal_relaxation_times": {"field along a": 7.57, "field along b": 2.81, "field along c": 2.6, "mean": 4.33}}, "PBEsol": {"equal_mean_free_paths": {"field along a": 2.54, "field along b": -0.942, "field along c": -0.018, "mean": 0.528}, "equal_relaxation_times": {"field along a": 7.16, "field along b": 2.96, "field along c": 2.56, "mean": 4.23}}, "LAK": {"equal_mean_free_paths": {"field along a": 3.03, "field along b": -0.829, "field along c": 0.587, "mean": 0.93}, "equal_relaxation_times": {"field along a": 7.86, "field along b": 2.91, "field along c": 2.65, "mean": 4.48}}, "HSE06": {"equal_mean_free_paths": {"field along a": 3.3, "field along b": -0.591, "field along c": 0.779, "mean": 1.16}, "equal_relaxation_times": {"field along a": 7.81, "field along b": 3.02, "field along c": 2.69, "mean": 4.51}}, "r²SCAN with spin–orbit coupling": {"equal_mean_free_paths": {"field along a": 4.17, "field along b": -0.948, "field along c": 0.654, "mean": 1.29}, "equal_relaxation_times": {"field along a": 8.83, "field along b": 2.7, "field along c": 2.27, "mean": 4.6}}}, "its_mean_for_equal_paths": {"sign": "All 5 methods with a value have it positive, though they share that assumption.", "range_across_methods_1e-10_m3_C": 0.762, "as_percent_of_their_mean_size": 80.0}, "from_that_mean": {"r²SCAN": {"sign": "as of holes", "Hall_density_1e22_per_cm3": 7.46, "Hall_density_per_atom": 1.58, "Hall_mobility_for_each_nm_of_path_cm2_V_s": 0.48}, "PBEsol": {"sign": "as of holes", "Hall_density_1e22_per_cm3": 11.8, "Hall_density_per_atom": 2.51, "Hall_mobility_for_each_nm_of_path_cm2_V_s": 0.309}, "LAK": {"sign": "as of holes", "Hall_density_1e22_per_cm3": 6.71, "Hall_density_per_atom": 1.42, "Hall_mobility_for_each_nm_of_path_cm2_V_s": 0.523}, "HSE06": {"sign": "as of holes", "Hall_density_1e22_per_cm3": 5.37, "Hall_density_per_atom": 1.14, "Hall_mobility_for_each_nm_of_path_cm2_V_s": 0.646}, "r²SCAN with spin–orbit coupling": {"sign": "as of holes", "Hall_density_1e22_per_cm3": 4.83, "Hall_density_per_atom": 1.02, "Hall_mobility_for_each_nm_of_path_cm2_V_s": 0.671}}, "by_band_in_r²SCAN_for_equal_paths": {"about": "The bands near the Fermi level, upwards in energy, but for those with next to no part. Two that a screw axis sticks together on a face of the zone count as one.", "bands": [{"percent_of_the_conductivity": 9.4, "part_of_the_mean_Hall_coefficient_1e-10_m3_C": 1.73}, {"percent_of_the_conductivity": 45.4, "part_of_the_mean_Hall_coefficient_1e-10_m3_C": 1.8}, {"percent_of_the_conductivity": 43.1, "part_of_the_mean_Hall_coefficient_1e-10_m3_C": -1.84}, {"percent_of_the_conductivity": 2.1, "part_of_the_mean_Hall_coefficient_1e-10_m3_C": -0.86}]}, "magnetoresistance": {"about": "The rise of the resistivity in a field, in % and to no finer than 0.001, for equal paths. It depends only on the field times the path. A mean is over fields and currents along x, y and z. These values have no lab check.", "transverse_mean": {"r²SCAN": {"100 T nm": 2.5, "1000 T nm": 51.0}, "PBEsol": {"100 T nm": 2.6, "1000 T nm": 53.0}, "LAK": {"100 T nm": 2.4, "1000 T nm": 49.0}, "HSE06": {"100 T nm": 2.3, "1000 T nm": 48.0}, "r²SCAN with spin–orbit coupling": {"100 T nm": 2.3, "1000 T nm": 56.0}}, "longitudinal_mean": {"r²SCAN": {"100 T nm": 1.1, "1000 T nm": 17.0}, "PBEsol": {"100 T nm": 1.2, "1000 T nm": 18.0}, "LAK": {"100 T nm": 1.0, "1000 T nm": 17.0}, "HSE06": {"100 T nm": 0.99, "1000 T nm": 15.0}, "r²SCAN with spin–orbit coupling": {"100 T nm": 0.77, "1000 T nm": 14.0}}, "in_r²SCAN_at_100_T_nm": {"field along x": {"current along x": 0.69, "current along y": 1.3, "current along z": 4.6}, "field along y": {"current along x": 1.6, "current along y": 0.6, "current along z": 2.5}, "field along z": {"current along x": 2.8, "current along y": 2.3, "current along z": 2.0}}}, "Fermi_surface": {"r²SCAN": {"rho_lambda_1e-16_ohm_m2": {"along a": 13.0, "along b": 16.0, "along c": 30.5, "mean": 17.4}, "mean_speed_1e5_m_s": 5.45, "ballistic_conductance_1e15_S_m2": {"(001)": 0.292, "(100)": 0.488, "(010)": 0.442, "(110)": 0.48, "(101)": 0.445, "(011)": 0.414, "(111)": 0.452}}, "PBEsol": {"rho_lambda_1e-16_ohm_m2": {"along a": 12.8, "along b": 15.6, "along c": 30.0, "mean": 17.1}, "mean_speed_1e5_m_s": 5.09, "ballistic_conductance_1e15_S_m2": {"(001)": 0.3, "(100)": 0.5, "(010)": 0.453, "(110)": 0.49, "(101)": 0.452, "(011)": 0.424, "(111)": 0.462}}, "LAK": {"rho_lambda_1e-16_ohm_m2": {"along a": 13.2, "along b": 16.3, "along c": 31.9, "mean": 17.8}, "mean_speed_1e5_m_s": 5.58, "ballistic_conductance_1e15_S_m2": {"(001)": 0.28, "(100)": 0.48, "(010)": 0.436, "(110)": 0.473, "(101)": 0.438, "(011)": 0.406, "(111)": 0.444}}, "HSE06": {"rho_lambda_1e-16_ohm_m2": {"along a": 13.1, "along b": 16.8, "along c": 32.3, "mean": 18.0}, "mean_speed_1e5_m_s": 6.52, "ballistic_conductance_1e15_S_m2": {"(001)": 0.274, "(100)": 0.476, "(010)": 0.423, "(110)": 0.467, "(101)": 0.437, "(011)": 0.396, "(111)": 0.438}}, "r²SCAN with spin–orbit coupling": {"rho_lambda_1e-16_ohm_m2": {"along a": 13.7, "along b": 16.6, "along c": 43.7, "mean": 19.3}, "mean_speed_1e5_m_s": 5.02, "ballistic_conductance_1e15_S_m2": {"(001)": 0.221, "(100)": 0.453, "(010)": 0.418, "(110)": 0.45, "(101)": 0.4, "(011)": 0.38, "(111)": 0.417}}}, "at_0_K": {"Hall_coefficient_1e-10_m3_C": {"r²SCAN": {"equal_mean_free_paths": {"field along a": 2.43, "field along b": -0.735, "field along c": 0.713, "mean": 0.803}, "equal_relaxation_times": {"field along a": 7.3, "field along b": 3.06, "field along c": 2.69, "mean": 4.35}}}, "largest_change_of_a_component_with_finer_meshes_and_sheets_in_r²SCAN": {"equal_mean_free_paths": {"1e-10_m3_C": 0.005, "percent_of_the_largest_component": 0.2}, "equal_relaxation_times": {"1e-10_m3_C": 0.004, "percent_of_the_largest_component": 0.1}}}, "copper_calculated_likewise": {"Hall_coefficient_at_295_K_1e-10_m3_C": {"with_the_phonons'_scattering": {"r²SCAN": -0.399, "PBEsol": -0.389, "RPBE": -0.477}, "equal_mean_free_paths": {"r²SCAN": -0.357, "PBEsol": -0.358, "LAK": -0.35, "HSE06": -0.375}, "equal_relaxation_times": {"r²SCAN": -0.452, "PBEsol": -0.453, "LAK": -0.444, "HSE06": -0.472}}, "transverse_magnetoresistance_at_100_T_nm_percent": {"r²SCAN": 0.027, "PBEsol": 0.027, "LAK": 0.027, "HSE06": 0.028}}, "structure_in_r²SCAN": {"conventional_cell": {"lengths_A": [6.9983, 4.5513, 7.9902], "angles_deg": [90.0, 90.0, 90.0]}, "primitive_vectors_A": [[6.9983, 0.0, 0.0], [0.0, 4.5513, 0.0], [0.0, 0.0, 7.9902]], "fractional_sites": [["Y", 0.0205, 0.25, 0.1888], ["Y", 0.4795, 0.75, 0.6888], ["Y", 0.9795, 0.75, 0.8112], ["Y", 0.5205, 0.25, 0.3112], ["Ir", 0.2703, 0.25, 0.8973], ["Ir", 0.2297, 0.75, 0.3973], ["Ir", 0.7297, 0.75, 0.1027], ["Ir", 0.7703, 0.25, 0.6027], ["Sn", 0.1652, 0.25, 0.5738], ["Sn", 0.3348, 0.75, 0.0738], ["Sn", 0.8348, 0.75, 0.4262], ["Sn", 0.6652, 0.25, 0.9262]]}, "notes_on_the_results": {"doubts": ["In HSE06 the program warned of a possible lower state, with a gap or unpaired spins, though true metals can get that warning too. None was searched for.", "For a field along at least one axis, the Hall coefficient's sign depends on the scattering.", "In r²SCAN its bands' parts of the mean Hall coefficient for equal paths nearly cancel, so unequal scattering could change even its sign.", "In r²SCAN its ρλ differs 2.3-fold between directions, so a polycrystal's Hall coefficient can lie far from this mean."]}, "run_times": ["r²SCAN relaxation of the crystal, with a search for lower electronic states, in our DFT code (12 atoms): 170 s on 32 vCPUs (AMD EPYC).", "r²SCAN Fermi sheets at 295 K, with their orbits in a magnetic field, in our DFT code, in which at least one calculation stopped for want of memory: 78 s on 16 vCPUs (AMD EPYC).", "r²SCAN Fermi sheets at 295 K, with their orbits in a magnetic field, in our DFT code (12 atoms): 74 s on 16 vCPUs (AMD EPYC).", "r²SCAN Fermi sheets at 0 K, with their orbits in a magnetic field, in our DFT code, 2 runs (12 atoms): 47 to 102 s each on 16 vCPUs (AMD EPYC).", "PBEsol Fermi sheets at 295 K, with their orbits in a magnetic field, in our DFT code, in which at least one calculation stopped for want of memory: 82 s on 16 vCPUs (AMD EPYC).", "PBEsol Fermi sheets at 295 K, with their orbits in a magnetic field, in our DFT code (12 atoms): 87 s on 16 vCPUs (AMD EPYC 9755).", "LAK Fermi sheets at 295 K, with their orbits in a magnetic field, in our DFT code, in which at least one calculation stopped for want of memory: 129 s on 16 vCPUs (Intel Xeon).", "LAK Fermi sheets at 295 K, with their orbits in a magnetic field, in our DFT code (12 atoms): 65 s on 16 vCPUs (Intel Xeon).", "HSE06 Fermi sheets at 295 K, with their orbits in a magnetic field, in our DFT code, in which at least one calculation stopped for want of memory: 138 s on 16 vCPUs (AMD EPYC).", "HSE06 Fermi sheets at 295 K, with their orbits in a magnetic field, in our DFT code (12 atoms): 71 s on 16 vCPUs (Intel Xeon).", "r²SCAN with spin–orbit coupling Fermi sheets at 295 K, with their orbits in a magnetic field, in our DFT code, in which at least one calculation stopped for want of memory: 283 s on 16 vCPUs (Intel Xeon).", "r²SCAN with spin–orbit coupling Fermi sheets at 295 K, with their orbits in a magnetic field, in our DFT code (12 atoms): 206 s on 16 vCPUs (AMD EPYC 9755).", "r²SCAN Fermi sheets at 295 K, for the sum over their triangles, in our DFT code (12 atoms): 908 s on 16 vCPUs (Intel Xeon).", "PBEsol Fermi sheets at 295 K, for the sum over their triangles, in our DFT code (12 atoms): 151 s on 16 vCPUs (Intel Xeon).", "LAK Fermi sheets at 295 K, for the sum over their triangles, in our DFT code (12 atoms): 60 s on 16 vCPUs (AMD EPYC).", "HSE06 Fermi sheets at 295 K, for the sum over their triangles, in our DFT code (12 atoms): 285 s on 16 vCPUs (Intel Xeon).", "r²SCAN with spin–orbit coupling Fermi sheets at 295 K, for the sum over their triangles, in our DFT code (12 atoms): 318 s on 16 vCPUs (Intel Xeon)."]}